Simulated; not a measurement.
{"formula": "BaY(PO4)2", "space_group": "C2/m", "property": "magnetocrystalline anisotropy and orbital moments", "method": {"name": "r²SCAN with spin–orbit coupling, by second variation with a local stand-in for r²SCAN's exchange–correlation kernel in the spins' response", "program": "dft", "known_error": "Our tests hardly cover such a crystal, and so don't give its error."}, "notes": ["These values belong to the calculated collinear order, which may well not be the real one, and another order would have others.", "The finest k-mesh has 360 points, with 207 empty bands and a smearing of 0.05 eV.", "An element's sites are numbered as they come in the structure.", "The remaining notes are on the crystal's structure and ground state.", "Where the moments lie on non-metals, the gap in r²SCAN can be far narrower than a hybrid functional's.", "r²SCAN can choose the wrong magnetic order, or give one to a crystal that really has none."], "caution": "Some of these results are doubtful; see the notes after them.", "structure": {"cell": {"a": 9.382, "b": 5.444, "c": 7.504, "beta": 95.67}, "sites": [["Ba", "2a", 0, 0, 0], ["Y", "2c", 0, 0, 0.5], ["P", "4i", 0.3462, 0, 0.7564], ["O", "4i", 0.183, 0, 0.7182], ["O", "4i", 0.3731, 0, 0.9666], ["O", "8j", 0.0887, 0.2679, 0.3155]], "relaxed_in": "r²SCAN", "starting_structure": "a calculated one from the Alexandria database"}, "values": {"anisotropy_constant_MJ_per_m3": 0.0019, "anisotropy_energy_meV_per_magnetic_atom": 0.0012, "easy_axis": "[1 0 −0.10]", "hard_axis": "[0.14 0 1]", "direction_is_clear_of_the_known_error": false, "spin_magnetisation_T": 0.06}, "ground_state": {"method": "r²SCAN", "program": "dft", "energy_above_hull_meV_per_atom": 127, "magnetic_order": "ferromagnetic", "kind_of_order_is_decided_in_this_method": false}, "notes_on_the_results": {"notes": ["These values may be far off, even in sign, since it is an insulator in which O's moment isn't that of a d shell.", "Spin–orbit coupling is added to the collinear state by second variation. In r²SCAN the spin moments within atomic spheres are O2 0.33, O1 0.06 μB. Without spin–orbit coupling, and on a rough k-mesh, the gap is about 0.7 eV.", "The easiest direction comes out as [1 0 −0.10]. Spins along b cost 0.0012 meV per magnetic atom more, and along [0.14 0 1], the hardest, 0.0032. The barrier between the first two is K = 0.0019 MJ/m³. K is less than semilocal functionals usually miss by in an insulator, so which direction is easier isn't settled.", "In meV per magnetic atom, the energy along b less that along [1 0 −0.10] is made of +0.0005 from spin–orbit coupling in second variation and +0.0007 from the dipolar fields of every atom's moment, an anion's too (without a sample's shape). Half the change in each element's spin–orbit energy is Ba +0.0002, Y +0.0000, P +0.0000, O +0.0003. That splits what two elements cause together equally between them, and would add up to the first part if second order were exact.", "Orbital moments within atomic spheres are all under 0.002 μB.", "The anisotropy field 2|K|/M would be 0.080 T and the hardness 0.81, but no field, magnetic hardness or energy product is given as a value, since K's sign isn't settled.", "The anisotropy is for 0 K, and includes the dipolar energy. The anisotropy belongs to the distorted crystal, and can be quite different in space group P-3m1, with which the relaxation began.", "The remaining notes are on the crystal's structure and ground state.", "The crystal's relaxation began in space group P-3m1 with 12 atoms in the primitive cell, and didn't keep that symmetry.", "The magnetic order is undecided, since the lowest states are too close to rank with confidence.", "The gap depends on the order: in r²SCAN and on the same k-points, another state, with opposed spins and no net moment, has a gap that is 0.16 eV wider."]}, "run_times": {"this_property": ["r²SCAN single point with force-theorem magnetic anisotropy, 2 runs (24 atoms, 45 k-points, spin-polarised): 44 s and 2.5 min (360-point k-mesh for the non-self-consistent bands) on 16 vCPUs (AMD EPYC).", "pymatgen, Ewald sums of magnetic dipoles: 1 s on 4 vCPUs (AMD EPYC).", "Together these used 52 vCPU-minutes."]}}